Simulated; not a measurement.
{"formula": "V6FeCo", "space_group": "Pm-3", "property": "optical response and colour of a metal", "method": {"name": "r²SCAN", "program": "dft", "known_error": "In our tests on 21 metals, its reflectance near 633 nm missed the measured one by 4 percentage points in the median, but by 19 to 28 in copper, TiN and AuAl₂, and in an earlier test by 38 in VN."}, "notes": ["The spectrum is that of independent particles, without local fields or spin–orbit coupling. The free electrons' damping isn't calculated, but taken as 0.1 eV. The transitions between bands are smeared by 0.1 eV, and their lifetimes, which would smooth peaks and dips, are left out.", "A reflectance is a flat surface's at normal incidence, and the colour is that of its mirror reflection in daylight. They and ε are means over polarisations. The film is free-standing and has that mean ε, and the sunlight is AM1.5G. The sphere is far smaller than the wavelength, and a value for a range is a mean over photon energy.", "These are the figures of the magnetic order that is given, and can change much with that order. The plasma energy and colour can be far off if the moments are false.", "The lowest plasmon is taken as the first energy at which ε₁ rises through zero with an ε₂ under 2, or under 5 if that zero is sharp. The strongest peak of energy loss can lie far higher. Over 8 eV ε₁ often grazes zero, so the plasmon can be many eV wide, and another zero could have counted. Its energy hasn't been tested against measurement.", "The remaining notes are on the crystal's structure and ground state.", "r²SCAN puts the magnetic metals Cr, Fe and Co too low in energy beside many of their compounds, so one that has been made can seem unstable, most of all where that element is among its competing phases.", "r²SCAN can give a metal moments that are too large, or that the real one lacks, and can choose the wrong order."], "values": {"unscreened_plasma_energy_of_free_electrons_eV": 3.28, "lowest_plasmon_eV": 11.68, "interband_onset_eV": null, "reflectance_percent": {"450 nm": 64, "550 nm": 69, "633 nm": 69, "650 nm": 70}, "permittivity_at_633_nm": {"ε1": -12, "ε2": 40}, "interband_ε2": {"0.5 eV": 95, "0.75 eV": 88, "1 eV": 69, "1.25 eV": 65, "1.5 eV": 60, "2 eV": 39, "3 eV": 18, "5 eV": 11}, "plasmonic_quality_−ε1/ε2_at_633_nm": 0.29, "colour_CIELAB": {"L*": 86, "a*": -1, "b*": 4, "C*": 4}, "sunlight_absorbed_by_an_opaque_piece_percent": 31, "daylight_through_a_10_nm_film_percent": 11, "absorption_of_a_small_sphere_in_water_um2_per_um3": {"400 to 700 nm": 9.9, "700 to 1350 nm": 2.3}, "mean_interband_ε2_from_800_to_2500_nm": 75}, "structure": {"cell": {"a": 4.626}, "sites": [["V", "6f", 0.2496, 0, 0.5], ["Fe", "1a", 0, 0, 0], ["Co", "1b", 0.5, 0.5, 0.5]], "relaxed_in": "r²SCAN", "starting_structure": "a calculated one from the Open Quantum Materials Database"}, "ground_state": {"method": "r²SCAN", "program": "dft", "energy_above_hull_meV_per_atom": 4, "magnetic_order": "antiferromagnetic"}, "notes_on_the_results": {"notes": ["The mean ε₁ first rises through zero at 0.37 eV, but with an ε₂ of 108 that is too damped to count as a plasmon. The lowest zero that is sharp, or has little loss, is the plasmon at 11.68 eV.", "Up to 8 eV, the mean ε₂ of the transitions between bands has local peaks of 20 at 3.7 eV and 5.1 at 7.4 eV. It is already over 1 at 0.3 eV, the lowest energy that is looked at, so no onset is given. A clear window, in which it stays under 1 just above the plasmon, is looked for only where the plasmon lies under 5 eV.", "Between 0.5 and 5 eV, a small sphere of it in water absorbs with its most prominent peak at 3.40 eV, where its cross-section for each volume is 23 μm² per μm³ and ε is −2.5 + 16i. By 5 eV that cross-section has risen further, to 43. The sphere's plasmon needs ε₁ near −3.5 and a small ε₂."]}, "run_times": {"this_property": ["r²SCAN single point with independent-particle optics (16 atoms, 432 k-points, 144 empty bands, k·p interpolation between the k-points, spin-polarised): 31 min on 16 vCPUs (AMD EPYC)."]}}